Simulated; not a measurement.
{"material": "CuZn(110) on YAlO₃(100) (orthorhombic perovskite structure)", "family": "metal films on oxides and halides", "design": {"metal": "CuZn(110)", "substrate": "YAlO3(100)"}, "interface": "CuZn(110) on YAlO₃(100) (orthorhombic perovskite structure)", "metal_structure": "caesium chloride", "model": "A clean film on a clean face, at 0 K. It is strained to a common cell with at least six of its atoms to a layer, and never to a smaller one or a multiple of that, even where the two lattices match, so it usually meets the face at many different sites. The work of adhesion is the work to part them, or twice the metal's surface energy if that is less. The contact angle follows from it by the Young–Dupré equation.", "method": "r²SCAN+rVV10 with PAW at 450 eV, in the DFT code. The learned potential PET-MAD searched for the face's reconstruction and the film's placing, and DFT relaxed the lowest that it found, with the ceramic's lower half held and the film's outer layers rigid. There is no dipole correction. Each material's crystal and surface energy, and an insulator's band edges, were calculated once beforehand, and aren't among this design's timed runs.", "check_against_measurements": {"summary": "The work of adhesion was compared with published wetting, mostly read at second hand (Harding 1970, Ogino 1973, Li 1992, Gladkikh 2015, and others). Nearly all is of liquid drops, whose works were divided by 0.78, the median ratio of the liquids' measured tensions to the calculated surface energies. On 46 pairs, changes were 0.73 J/m² off, against 0.84 for predicting none, but changes of substrate alone were no better than predicting none, and Fe, Co and Ni on silica came out about 1 J/m² too low. So the least change is supported only for a change of metal. A single contact angle, fitted to all pairs, does better, at 0.60. Pairs that reacted in the laboratory were left out, though some are allowed here, such as Ti on MgO. The angle was not scored, and the height and the barrier are unchecked. Three pairs that were found later, on Y₂O₃ and BaTiO₃, were missed by 0.4 to 0.6 J/m², and leave those figures nearly as they are. Only 16 of the listed crystals were compared, so the rest are unchecked, as are films of Sb, Bi and compounds.", "properties": {"work of adhesion": {"bar": "missed, with an error in a change of 0.73 J/m² where at most 0.45 was allowed, and 73% of signs right where 80% were needed", "least_change_taken_as_resolved": "0.8 J/m²"}}, "failed": {"a work of adhesion's change between two substrates": "an error in a change of 0.68 J/m², against a bar of 0.45 and 0.60 for predicting no change"}}, "known_limit": "The work to part is the strained film's, while the metal's surface energy is the unstrained one. The contact angle, the cap on the work of adhesion and any interface energy therefore mix the two, and may be biased where the strain changes the film's area by over 5%, as it does in this cell. The size of that bias wasn't calculated.", "warnings": ["The film is perfectly ordered, and none of its elements is let gather at a face. Its contact angle is only formal."], "work_of_adhesion_J_per_m2": 1.16, "work_to_part_J_per_m2": 1.16, "work_to_part_before_sides_relax_J_per_m2": 1.43, "work_to_part_by_PET_MAD_J_per_m2": 0.88, "given_back_as_sides_relax_J_per_m2": {"film": 0.12, "ceramic": 0.15}, "contact_angle_degrees": 106, "metal_surface_energy_J_per_m2": 1.61, "ceramic_surface_energy_mean_of_both_faces_J_per_m2": 1.93, "first_layer_above_highest_ceramic_atom_angstrom": 2.16, "first_layer_to_nearest_ceramic_atom": {"Cu–O": {"least_angstrom": 2.01, "mean_angstrom": 2.93, "film_atoms": 3, "film_atoms_near_the_least": 1, "near_means_within_angstrom": 0.35}, "Cu–Y": {"least_angstrom": 2.88, "mean_angstrom": 3.48, "film_atoms": 3, "film_atoms_near_the_least": 1, "near_means_within_angstrom": 0.35}, "Cu–Al": {"least_angstrom": 3.3, "mean_angstrom": 3.8, "film_atoms": 3, "film_atoms_near_the_least": 2, "near_means_within_angstrom": 0.35}, "Zn–O": {"least_angstrom": 1.99, "mean_angstrom": 2.8, "film_atoms": 3, "film_atoms_near_the_least": 1, "near_means_within_angstrom": 0.35}, "Zn–Y": {"least_angstrom": 3.5, "mean_angstrom": 3.63, "film_atoms": 3, "film_atoms_near_the_least": 3, "near_means_within_angstrom": 0.35}, "Zn–Al": {"least_angstrom": 3.44, "mean_angstrom": 3.57, "film_atoms": 3, "film_atoms_near_the_least": 3, "near_means_within_angstrom": 0.35}}, "in_the_top_angstrom_of_a_cell_of_the_bare_face": "4 O, 1 Y and 2 Al", "area_angstrom2": 38.1, "film_principal_strains": [0.0342, 0.0268], "angle_as_laid_between_film_shortest_in_plane_bond_and_face_shortest_repeat_degrees": 0.0, "k_mesh": [5, 4, 1], "electron_barrier_with_HSE06_edges_eV": 3.19, "ceramic_HSE06_gap_on_its_mesh_eV": 7.38, "barrier_range_over_the_middle_atoms_eV": 0.23, "barrier_definition": "The bulk's HSE06 conduction edge, lined up on the electrostatic potential at the slab's middle atoms, less the slab's r²SCAN+rVV10 Fermi level. The range is the span of those atoms' line-ups. That span is between single sites of a thin, relaxed slab, and isn't the mean's error. In 173 test designs the innermost atoms alone moved the mean by at most about 0.25 eV.", "bulk_HSE06_and_r2SCAN_edges_seconds_on_16_CPUs": 37, "crystals": ["YAlO₃ is indexed in Pnma, with a = 5.310 Å, b = 7.362 Å, c = 5.168 Å, as DFT relaxed it. It started from the Materials Project's entry mp-3792, which PET-MAD relaxed first.", "CuZn is indexed in Pm-3m, with a = 2.906 Å, as DFT relaxed it. It started from the Crystallography Open Database's entry 9008814, which PET-MAD relaxed first."], "structure_relaxed_by_PET_MAD": {"cell_angstrom": [[0.0, 5.168, 0.0], [-7.362, 0.0, 0.0], [0.0, 0.0, 29.156]], "elements": ["O", "O", "Y", "O", "Al", "Al", "O", "Y", "O", "O", "O", "O", "Y", "O", "Al", "Al", "O", "Y", "O", "O", "O", "O", "Y", "O", "Al", "Al", "O", "Y", "O", "O", "O", "O", "Y", "O", "Al", "Al", "O", "Y", "O", "O", "Zn", "Zn", "Zn", "Cu", "Cu", "Cu", "Zn", "Zn", "Zn", "Cu", "Cu", "Cu", "Zn", "Zn", "Zn", "Cu", "Cu", "Cu", "Zn", "Zn", "Zn", "Cu", "Cu", "Cu"], "positions_angstrom": [[-7.246, 1.644, 5.5], [-3.8, 1.644, 5.5], [-1.842, 2.442, 6.146], [-5.522, 4.74, 6.19], [-7.26, 0.127, 6.499], [-3.785, 0.127, 6.499], [-1.841, 0.217, 6.425], [-5.522, 2.555, 6.552], [-3.39, 3.669, 7.439], [-0.292, 3.669, 7.439], [-4.002, 1.036, 8.054], [-7.042, 1.036, 8.054], [-1.841, 5.053, 8.748], [-5.522, 3.032, 8.93], [-7.33, 2.597, 9.038], [-3.714, 2.597, 9.038], [-1.841, 2.172, 9.087], [-5.522, 0.053, 9.427], [-0.323, 4.102, 10.169], [-3.358, 4.102, 10.169], [-7.049, 1.525, 10.7], [-3.994, 1.525, 10.702], [-1.841, 2.627, 11.367], [-5.52, 4.734, 11.678], [-0.008, -0.015, 11.771], [-3.672, -0.015, 11.776], [-1.839, 0.429, 11.908], [-5.519, 2.482, 12.093], [-3.354, 3.6, 12.787], [-0.321, 3.598, 12.78], [-4.006, 1.026, 13.468], [-7.036, 1.027, 13.466], [-1.834, 5.131, 14.177], [-5.514, 2.902, 14.4], [-0.092, 2.656, 14.326], [-3.584, 2.653, 14.334], [-1.838, 2.113, 14.575], [-5.529, 5.092, 14.921], [-0.23, 4.137, 15.378], [-3.446, 4.148, 15.384], [-3.145, 4.205, 17.352], [-0.535, 6.476, 17.575], [-5.5, 7.821, 17.552], [-3.164, 6.772, 17.645], [-0.404, 3.924, 17.382], [-5.497, 5.356, 17.794], [-4.237, 6.178, 19.716], [-1.77, 7.887, 19.466], [-6.792, 4.34, 19.608], [-1.857, 5.243, 19.34], [-6.664, 6.928, 19.684], [-4.245, 3.614, 19.541], [-3.067, 4.464, 21.601], [-0.613, 6.186, 21.601], [-5.521, 7.909, 21.601], [-3.067, 7.048, 21.601], [-0.613, 3.602, 21.601], [-5.521, 5.325, 21.601], [-4.294, 6.186, 23.656], [-1.84, 7.909, 23.656], [-6.748, 4.464, 23.656], [-1.84, 5.325, 23.656], [-6.748, 7.048, 23.656], [-4.294, 3.602, 23.656]]}, "structure_relaxed_by_DFT": {"cell_angstrom": [[0.0, 5.168, 0.0], [-7.362, 0.0, 0.0], [0.0, 0.0, 29.156]], "elements": ["O", "O", "Y", "O", "Al", "Al", "O", "Y", "O", "O", "O", "O", "Y", "O", "Al", "Al", "O", "Y", "O", "O", "O", "O", "Y", "O", "Al", "Al", "O", "Y", "O", "O", "O", "O", "Y", "O", "Al", "Al", "O", "Y", "O", "O", "Zn", "Zn", "Zn", "Cu", "Cu", "Cu", "Zn", "Zn", "Zn", "Cu", "Cu", "Cu", "Zn", "Zn", "Zn", "Cu", "Cu", "Cu", "Zn", "Zn", "Zn", "Cu", "Cu", "Cu"], "positions_angstrom": [[-7.246, 1.644, 5.5], [-3.8, 1.644, 5.5], [-1.842, 2.442, 6.146], [-5.522, 4.74, 6.19], [-7.26, 0.127, 6.499], [-3.785, 0.127, 6.499], [-1.841, 0.217, 6.425], [-5.522, 2.555, 6.552], [-3.39, 3.669, 7.439], [-0.292, 3.669, 7.439], [-4.002, 1.036, 8.054], [-7.042, 1.036, 8.054], [-1.841, 5.053, 8.748], [-5.522, 3.032, 8.93], [-7.33, 2.597, 9.038], [-3.714, 2.597, 9.038], [-1.841, 2.172, 9.087], [-5.522, 0.053, 9.427], [-0.323, 4.102, 10.169], [-3.358, 4.102, 10.169], [-7.049, 1.525, 10.679], [-3.995, 1.525, 10.679], [-1.843, 2.63, 11.376], [-5.523, 4.739, 11.663], [-0.01, -0.006, 11.768], [-3.675, -0.005, 11.774], [-1.842, 0.434, 11.883], [-5.522, 2.488, 12.077], [-3.363, 3.608, 12.768], [-0.319, 3.606, 12.76], [-4.016, 1.033, 13.425], [-7.037, 1.033, 13.427], [-1.84, 5.133, 14.172], [-5.522, 2.901, 14.36], [-0.095, 2.657, 14.303], [-3.596, 2.656, 14.311], [-1.846, 2.123, 14.519], [-5.537, 5.091, 14.879], [-0.228, 4.136, 15.34], [-3.46, 4.152, 15.35], [-3.172, 4.267, 17.32], [-0.525, 6.484, 17.521], [-5.52, 7.868, 17.546], [-3.157, 6.825, 17.615], [-0.446, 3.942, 17.324], [-5.511, 5.399, 17.74], [-4.248, 6.186, 19.655], [-1.754, 7.939, 19.38], [-6.788, 4.357, 19.537], [-1.846, 5.306, 19.32], [-6.678, 6.94, 19.631], [-4.228, 3.616, 19.497], [-3.054, 4.46, 21.525], [-0.6, 6.183, 21.525], [-5.508, 7.906, 21.525], [-3.054, 7.044, 21.525], [-0.6, 3.598, 21.525], [-5.508, 5.321, 21.525], [-4.281, 6.183, 23.58], [-1.827, 7.906, 23.58], [-6.735, 4.46, 23.58], [-1.827, 5.321, 23.58], [-6.735, 7.044, 23.58], [-4.281, 3.598, 23.58]]}, "run_times": ["search of a film's placings with PET-MAD (64 atoms): 46 s on 16 vCPUs (AMD EPYC).", "r²SCAN+rVV10 relaxation of a slab, 5 runs (24 to 64 atoms): 44 to 164 s each on 16 vCPUs (AMD EPYC).", "r²SCAN+rVV10 levels of a slab (64 atoms): 41 s on 16 vCPUs (AMD EPYC)."]}